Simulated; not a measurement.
{"formula": "BiIr4S8", "space_group": "C2/m", "property": "optical response and colour of a metal", "method": {"name": "r²SCAN", "program": "dft", "known_error": "In our tests on 21 metals, its reflectance near 633 nm missed the measured one by 4 percentage points in the median, but by 19 to 28 in copper, TiN and AuAl₂, and in an earlier test by 38 in VN."}, "notes": ["The spectrum is that of independent particles, without local fields or spin–orbit coupling. The free electrons' damping isn't calculated, but taken as 0.1 eV. The transitions between bands are smeared by 0.1 eV, and their lifetimes, which would smooth peaks and dips, are left out.", "A reflectance is a flat surface's at normal incidence, and the colour is that of its mirror reflection in daylight. They and ε are means over polarisations. The film is free-standing and has that mean ε, and the sunlight is AM1.5G. The sphere is far smaller than the wavelength, and a value for a range is a mean over photon energy.", "The lowest plasmon is taken as the first energy at which ε₁ rises through zero with an ε₂ under 2, or under 5 if that zero is sharp. The strongest peak of energy loss can lie far higher. Over 8 eV ε₁ often grazes zero, so the plasmon can be many eV wide, and another zero could have counted. Its energy hasn't been tested against measurement."], "caution": "Some of these results are doubtful; see the notes after them.", "values": {"unscreened_plasma_energy_of_free_electrons_eV": 1.74, "least_unscreened_plasma_energy_over_polarisations_eV": 0.16, "polarisation_of_plasmon_and_onset": "in the direction in which the crystal conducts best", "lowest_plasmon_eV": 22.33, "interband_onset_eV": 0.68, "reflectance_percent": {"450 nm": 45, "550 nm": 45, "633 nm": 44, "650 nm": 43}, "permittivity_at_633_nm": {"ε1": 19, "ε2": 11}, "interband_ε2": {"0.5 eV": 0.02, "0.75 eV": 0.9, "1 eV": 2.0, "1.25 eV": 3.2, "1.5 eV": 5.3, "2 eV": 11, "3 eV": 18, "5 eV": 9.5}, "colour_CIELAB": {"L*": 73, "a*": -1, "b*": 0, "C*": 1}, "sunlight_absorbed_by_an_opaque_piece_percent": 58, "daylight_through_a_10_nm_film_percent": 26, "width_of_hyperbolic_range_eV": 0.33, "absorption_of_a_small_sphere_in_water_um2_per_um3": {"400 to 700 nm": 6.9, "700 to 1350 nm": 1.4}, "mean_interband_ε2_from_800_to_2500_nm": 2.3}, "structure": {"cell": {"a": 15.509, "b": 3.562, "c": 10.868, "beta": 127.84}, "sites": [["Bi", "2a", 0, 0, 0], ["Ir", "4i", 0.1593, 0, 0.8189], ["Ir", "4i", 0.3684, 0, 0.5364], ["S", "4i", 0.1006, 0, 0.569], ["S", "4i", 0.1691, 0, 0.3517], ["S", "4i", 0.2124, 0, 0.078], ["S", "4i", 0.4573, 0, 0.232]], "relaxed_in": "r²SCAN", "starting_structure": "a guess, made by putting other elements into another crystal's structure, and relaxing or resizing it with learned potentials"}, "ground_state": {"method": "r²SCAN", "program": "dft", "energy_above_hull_meV_per_atom": 0, "magnetic_order": "none"}, "notes_on_the_results": {"notes": ["The free electrons' plasma energy is 1.74 eV (2.9 along b, 0.6 along a and 0.2 perpendicular to the ab plane). The plasmon is given for light polarised in the direction in which the crystal conducts best. That polarisation's ε₁ first rises through zero at 0.69 eV, but with an ε₂ of 3.7 that is too damped to count as a plasmon. With such a loss a zero counts only if its width is under a fifth of its energy, and this one's width is 0.14 eV, which depends on the assumed damping. The lowest zero that is sharp, or has little loss, is the plasmon at 22.33 eV.", "Up to 8 eV, the mean ε₂ of the transitions between bands has a local peak of 18 at 3.0 eV. For light polarised in the direction in which the crystal conducts best, the ε₂ of the transitions between bands first reaches 1 at 0.68 eV. A clear window, in which it stays under 1 just above the plasmon, is looked for only where the plasmon lies under 5 eV.", "At 633 nm, depending on the polarisation, the reflectance runs from 41 to 46%, a contrast of 5 points.", "Between 0.5 and 5 eV, a small sphere of it in water absorbs with its most prominent peak at 0.64 eV, where its cross-section for each volume is 5.9 μm² per μm³ and ε is −3.3 + 3.9i for the polarisation that absorbs most. By 5 eV that cross-section has risen further, to 52. The sphere's plasmon needs ε₁ near −3.5 and a small ε₂.", "From 0.3 eV, the lowest energy that is looked at, to 0.63 eV the crystal is hyperbolic: ε₁ is negative for one polarisation and positive for another, and in both larger in size than ε₂. The loss matters least at 0.41 eV, where ε is −32 + 12i along b and 18 + 0.17i at 59° from a. Its upper end is set by the negative ε₁, and just beyond it ε is −3.3 + 3.9i along b.", "Its free electrons move almost only along one direction. Such a metal often opens a gap by a Peierls distortion, which needs a larger cell or less symmetry than the relaxation allows.", "The remaining notes are on the crystal's structure and ground state.", "The crystal's relaxation began in space group C2 with 13 atoms in the primitive cell, and ended within 0.03 Å of the higher symmetry of space group C2/m."]}, "run_times": {"this_property": ["r²SCAN single point with independent-particle optics (13 atoms, 288 k-points, 90 empty bands, k·p interpolation between the k-points): 64 min on 16 vCPUs (AMD EPYC)."]}}